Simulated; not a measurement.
{"formula": "TlSi3BO8", "space_group": "P-1", "property": "spin–orbit splittings at the band edges", "method": {"name": "r²SCAN with spin–orbit coupling", "program": "dft", "known_error": "In our tests on 11 semiconductors with no atom heavier than tellurium, r²SCAN's split-off energies were typically 5% under the measured ones (in Carrier and Wei, arXiv:cond-mat/0403409), while its gaps are usually too narrow, and its spin splittings have had only one test against measurement (Sakano et al., arXiv:1205.3005)."}, "notes": ["The bands, and so the gap, were made self-consistent with spin–orbit coupling, with no atom moved.", "The crystal has an inversion, which with time reversal keeps every level twofold, so no band's spins are split.", "Coordinates of k are in the reciprocal axes of the conventional cell.", "The remaining notes are on the crystal's structure and ground state.", "The gap in r²SCAN is typically 20 to 30% too narrow, by our tests.", "With spin–orbit coupling a gap in r²SCAN is usually too narrow, so it needn't be nearer the real one than the gap without."], "values": {"r²SCAN_gap_without_the_coupling_eV": 4.81, "r²SCAN_gap_with_the_coupling_eV": 4.56, "valence_top_at": "zone-boundary point k = (0, 0.5, −0.5)", "conduction_bottom_at": "zone-boundary point k = (0.5, 0, −0.5)", "valence_spin_splitting_meV": 0, "valence_spin_splitting_coefficient_α_eV_Å": 0, "conduction_spin_splitting_meV": 0, "conduction_spin_splitting_coefficient_α_eV_Å": 0}, "structure": {"cell": {"a": 6.912, "b": 7.548, "c": 7.694, "alpha": 109.59, "beta": 104.15, "gamma": 107.52}, "sites": [["Tl", "2i", 0.1741, 0.2872, 0.2931], ["Si", "2i", 0.2043, 0.8067, 0.2052], ["Si", "2i", 0.3202, 0.8521, 0.6216], ["Si", "2i", 0.3433, 0.5977, 0.8641], ["B", "2i", 0.2248, 0.1978, 0.8275], ["O", "2i", 0.0134, 0.1561, 0.8582], ["O", "2i", 0.2135, 0.6419, 0.0127], ["O", "2i", 0.2025, 0.0006, 0.6829], ["O", "2i", 0.2288, 0.7283, 0.3786], ["O", "2i", 0.2713, 0.3523, 0.7518], ["O", "2i", 0.2604, 0.669, 0.6915], ["O", "2i", 0.3956, 0.2669, 0.0229], ["O", "2i", 0.4134, 0.0289, 0.2921]], "relaxed_in": "r²SCAN", "starting_structure": "a guess, made by putting other elements into another crystal's structure, and relaxing or resizing it with learned potentials"}, "ground_state": {"method": "r²SCAN", "program": "dft", "energy_above_hull_meV_per_atom": 5, "magnetic_order": "none"}, "notes_on_the_results": {"notes": ["Without the coupling, neither edge is a threefold level that lies clear of the other bands, so no split-off energy is given."]}, "run_times": {"this_property": ["r²SCAN+SOC single point with band energies (26 atoms, 36 k-points, with a search for the band edges over many further k-points): 25 s on 16 vCPUs (Intel Xeon)."]}}